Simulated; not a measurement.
{"formula": "Ba2PdIn2", "space_group": "C2/m", "property": "relaxed structure and formation energy", "method": {"name": "r²SCAN", "program": "dft", "known_error": "On alloys and other crystals with few anions or none in our tests, it missed measured formation enthalpies by 0.05 eV per atom and volumes by 1.5% on average. Its competing phases and elements may have used any of our builds. Put on one zero, their energies agreed within 0.13 meV per atom in nine of ten, but about one magnetic run in fifty ended in another state."}, "notes": ["A learned potential took the relaxation's first steps, and DFT finished it. No distortion of lower symmetry was looked for, except any that an order of spins or orbitals brings, so the crystal may be unstable against one.", "The hull is built from a list of measured and predicted phases of these elements, in the same method. Most of those were relaxed by a learned potential and then loosely by DFT, which in a few left the potential's cell as it was.", "In our tests the cohesive energies of 22 transition metals missed by 0.4 eV per atom on average, and a compound carries its elements' errors in proportion.", "The states at the Fermi level are averaged over about 0.1 eV.", "A label such as Ba1 counts that element's sites, in the structure's order.", "The formation energy is relative to bcc Ba, fcc Pd (ferromagnetic in r²SCAN, unlike the real metal; the moments lower that metal by about 10 meV per Pd atom) and tetragonal In.", "Our list of phases has no other structure of this formula, so none was compared."], "structure": {"cell": {"a": 12.953, "b": 4.46, "c": 12.59, "beta": 113.89}, "sites": [["Ba", "4i", 0.0076, 0, 0.1576], ["Ba", "4i", 0.1925, 0, 0.6216], ["Pd", "4i", 0.3165, 0, 0.1754], ["In", "4i", 0.302, 0, 0.9419], ["In", "4i", 0.48, 0, 0.6159]], "relaxed_in": "r²SCAN", "before_relaxation": {"source": "a calculated one from the Alexandria database", "space_group": "C2/m", "cell": {"a": 12.819, "b": 4.555, "c": 12.654, "beta": 113.79}, "sites": [["Ba", "4i", 0.0091, 0, 0.1592], ["Ba", "4i", 0.1924, 0, 0.6217], ["Pd", "4i", 0.313, 0, 0.1751], ["In", "4i", 0.3052, 0, 0.9436], ["In", "4i", 0.48, 0, 0.6168]]}}, "values": {"formation_energy_eV_per_atom": -0.603, "energy_above_hull_meV_per_atom": 41, "cohesive_energy_eV_per_atom": 3.2, "band_gap_eV": 0.0, "states_at_fermi_level_per_eV_per_atom": 0.74, "unenhanced_sommerfeld_coefficient_mJ_per_K2_per_mol_of_atoms": 1.73, "density_g_per_cm3": 6.1, "volume_Å3_per_atom": 33.25, "magnetic_order": "none", "dimensions_of_bonding": 3, "is_polar": false, "nearest_neighbours_Å": {"Pd–In": 2.77, "Ba–Pd": 3.41}, "neighbours": {"Ba1": "3 Pd (2 at 3.41 and 1 at 3.92 Å), 7 In (2 at 3.57, 3 at 3.69 and 2 at 3.89 Å) and 6 Ba (1 at 3.89 and 5 at 4.36 to 4.50 Å)", "Ba2": "2 Pd at 3.43 Å, 6 In at 3.52 to 3.75 Å and 7 Ba (2 at 4.36, 2 at 4.46 and 3 at 4.50 Å)", "Pd": "4 In (2 at 2.77 and 2 at 2.87 Å) and 5 Ba (2 at 3.41, 2 at 3.43 and 1 at 3.92 Å)", "In1": "3 Pd (2 at 2.77 and 1 at 2.87 Å), 2 In at 3.24 Å and 6 Ba (4 at 3.69 and 2 at 3.89 Å)", "In2": "1 Pd at 2.87 Å, 1 In at 3.16 Å and 7 Ba at 3.52 to 3.75 Å"}, "lowest_mixture_of_other_formulas": [{"formula": "BaPdIn", "space_group": "C2/m", "share_of_atoms": 0.6, "formation_energy_eV_per_atom": -0.687, "structure_is_from": "Alexandria"}, {"formula": "BaIn", "space_group": "Cmcm", "share_of_atoms": 0.4, "formation_energy_eV_per_atom": -0.579, "structure_is_from": "the Materials Project"}], "energy_above_that_mixture_meV_per_atom": 41}, "notes_on_the_results": {"notes": ["The relaxed crystal is itself among the listed phases, one from Alexandria.", "No moments survive from a start with parallel spins."]}, "run_times": {"relaxation_and_ground_state": ["The learned potential PET-MAD, first guess at the structure, which DFT may not use (10 atoms): 14 s on 4 vCPUs (AMD EPYC).", "r²SCAN single point, 2 runs (10 atoms): 12 s (120 k-points, light settings) and 23 s (30 k-points, spin-polarised) on 4 vCPUs (AMD EPYC).", "r²SCAN single point, 2 runs (10 atoms): 16 s (288 k-points) and 18 s (120 k-points, spin-polarised, light settings) on 16 vCPUs.", "r²SCAN relaxation (10 atoms, 135 k-points, 5 steps): 16 s on 16 vCPUs (AMD EPYC).", "r²SCAN single point with band energies (10 atoms, 162 k-points, bands at 218 k-points): 23 s on 16 vCPUs (AMD EPYC).", "Together these used 23 vCPU-minutes."]}}